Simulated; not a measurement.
{"formula": "Y6Al2SiS14", "space_group": "P3", "property": "effective masses", "method": {"name": "r²SCAN without spin–orbit coupling or phonons, as the bare bands' conductivity masses, averaged over each edge's carriers at 300 K", "program": "The DFT code and BoltzTraP2 26.3.1", "known_error": "In our tests against HSE06 with spin–orbit coupling, r²SCAN's mean masses were 8% off for the electrons of 12 semiconductors and 13% off for the holes of nine, which were mostly too light."}, "notes": ["A carrier's mass is the harmonic mean over directions.", "The distance to the next band is the least at one k-point, among the states within 0.1 eV of the edge.", "Spin–orbit coupling splits a degenerate valence top, and can make the holes' density-of-states mass lighter.", "Coordinates of k are in the reciprocal axes of the conventional cell.", "The remaining notes are on the crystal's structure and ground state.", "The gap in r²SCAN is typically 20 to 30% too narrow, by our tests."], "values": {"electron_mass_mₑ": 1.6, "electron_masses_by_direction_mₑ": {"in the ab plane": 1.9, "along c": 1.2}, "electron_density_of_states_mass_mₑ": 2.9, "effective_density_of_conduction_states_at_300_K_per_cm3": 1.2e+20, "conduction_bottom_at": "near k = (0.29, 0.33, 0.41)", "distance_to_the_next_conduction_band_eV": 0.12, "hole_mass_mₑ": 2.6, "hole_masses_by_direction_mₑ": {"in the ab plane": 1.9, "along c": 9.3}, "hole_density_of_states_mass_mₑ": 4.1, "effective_density_of_valence_states_at_300_K_per_cm3": 2.1e+20, "valence_top_at": "Γ", "distance_to_the_next_valence_band_eV": 0.0}, "structure": {"cell": {"a": 9.699, "c": 5.924}, "sites": [["Y", "3d", 0.1132, 0.2986, 0], ["Y", "3d", 0.4729, 0.4383, 0.513], ["Al", "1a", 0, 0, 0.5845], ["Al", "1b", "1/3", "2/3", 0.6898], ["Si", "1c", "2/3", "1/3", 0.0895], ["S", "1a", 0, 0, 0.2114], ["S", "1c", "2/3", "1/3", 0.7319], ["S", "3d", 0.0981, 0.5684, 0.9243], ["S", "3d", 0.1862, 0.4243, 0.4586], ["S", "3d", 0.2417, 0.146, 0.7403], ["S", "3d", 0.4373, 0.1893, 0.2344]], "relaxed_in": "r²SCAN", "starting_structure": "a calculated one from the Materials Project"}, "ground_state": {"method": "r²SCAN", "program": "dft", "energy_above_hull_meV_per_atom": 5, "magnetic_order": "none"}, "notes_on_the_results": {"notes": ["Two bands meet at the valence top."]}, "run_times": {"this_property": ["r²SCAN single point with band energies, 5 runs (23 atoms, 24 k-points): from 20 s (bands at 30 k-points) to 73 s (bands at 320 k-points) on 16 vCPUs (AMD EPYC), summing to 4.4 min.", "r²SCAN single point with band energies, 2 runs (23 atoms, 24 k-points): 14 s (bands at 2 k-points) and 20 s (bands at 3 k-points) on 4 vCPUs (AMD EPYC).", "BoltzTraP2, band interpolation and Boltzmann transport (23 atoms, 8 bands, 463 irreducible k-points): 19 s on 4 vCPUs (AMD EPYC).", "Together these used 74 vCPU-minutes."]}}